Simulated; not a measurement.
{"formula": "C14H11ClN4O2S", "space_group": "P-1", "property": "effective masses", "method": {"name": "r²SCAN+rVV10 without spin–orbit coupling or phonons, as the bare bands' conductivity masses, averaged over each edge's carriers at 300 K", "program": "The DFT code and BoltzTraP2 26.3.1"}, "notes": ["A carrier's mass is the harmonic mean over directions.", "The distance to the next band is the least at one k-point, among the states within 0.1 eV of the edge.", "A density-of-states mass gives the effective density of states at 300 K, and can lie under the conductivity mass where a band isn't parabolic.", "Values are capped at 50 mₑ. A heavier mass is only rough, and the interpolation's noise can make it far too light.", "Coordinates of k are in the reciprocal axes of the conventional cell.", "The remaining notes are on the crystal's structure and ground state.", "In a crystal of molecules, the gap in r²SCAN+rVV10 was typically 35 to 45% narrower than by G₀W₀ in our tests."], "values": {"electron_mass_mₑ": 9.1, "electron_masses_by_direction_mₑ": {"at 8° from [1−10]": 4.8, "at 3° from [110]": 8.6, "normal to the ab plane": "over 50"}, "electron_density_of_states_mass_mₑ": 6.8, "effective_density_of_conduction_states_at_300_K_per_cm3": 4.4e+20, "conduction_bottom_at": "zone-boundary point k = (0.5, −0.5, 0)", "distance_to_the_next_conduction_band_eV": 0.06, "hole_mass_mₑ": 17, "hole_masses_by_direction_mₑ": {"at 7° from [11−1]": 7.3, "at 13° from a": 37, "at 15° from [111]": "over 50"}, "hole_density_of_states_mass_mₑ": 14, "effective_density_of_valence_states_at_300_K_per_cm3": 1.3e+21, "valence_top_at": "near k = (0.31, −0.11, 0.13)", "distance_to_the_next_valence_band_eV": 0.0}, "structure": {"cell": {"a": 7.63, "b": 9.041, "c": 11.112, "alpha": 98.13, "beta": 94.86, "gamma": 115.12}, "sites": [["C", "2i", 0.0477, 0.0287, 0.2821], ["C", "2i", 0.0843, 0.2685, 0.431], ["C", "2i", 0.1123, 0.8101, 0.5614], ["C", "2i", 0.1484, 0.051, 0.7085], ["C", "2i", 0.1505, 0.5558, 0.8627], ["C", "2i", 0.165, 0.1881, 0.3522], ["C", "2i", 0.1515, 0.7075, 0.8601], ["C", "2i", 0.2324, 0.9721, 0.6302], ["C", "2i", 0.2302, 0.5248, 0.9707], ["C", "2i", 0.2348, 0.8355, 0.9651], ["C", "2i", 0.3061, 0.3561, 0.0772], ["C", "2i", 0.3089, 0.6553, 0.0772], ["C", "2i", 0.3128, 0.8115, 0.0723], ["C", "2i", 0.3766, 0.4837, 0.1856], ["H", "2i", 0.1097, 0.967, 0.2205], ["H", "2i", 0.0924, 0.729, 0.776], ["H", "2i", 0.1776, 0.7471, 0.5035], ["H", "2i", 0.1751, 0.393, 0.4842], ["H", "2i", 0.2382, 0.1747, 0.763], ["H", "2i", 0.2368, 0.9551, 0.9598], ["H", "2i", 0.3129, 0.2391, 0.079], ["H", "2i", 0.3777, 0.9104, 0.1531], ["H", "2i", 0.5094, 0.161, 0.6787], ["H", "2i", 0.4906, 0.9807, 0.5894], ["H", "2i", 0.484, 0.5603, 0.3701], ["O", "2i", 0.4552, 0.1862, 0.249], ["O", "2i", 0.4704, 0.6559, 0.5367], ["N", "2i", 0.2345, 0.3769, 0.9732], ["N", "2i", 0.3795, 0.6297, 0.1844], ["N", "2i", 0.4246, 0.0517, 0.619], ["N", "2i", 0.4531, 0.4655, 0.2973], ["S", "2i", 0.4124, 0.2877, 0.3421], ["Cl", "2i", 0.0539, 0.4016, 0.7316]], "relaxed_in": "r²SCAN+rVV10", "starting_structure": "a measured one from the Crystallography Open Database"}, "ground_state": {"method": "r²SCAN+rVV10", "program": "dft", "energy_above_hull_meV_per_atom": 272, "magnetic_order": "none"}, "notes_on_the_results": {"notes": ["Electrons, whose edge lies at the zone-boundary point k = (0.5, −0.5, 0): 4.78 mₑ at 8° from [1−10], 8.60 at 3° from [110] and 190 normal to the ab plane, with a harmonic mean of 9.07. Their density-of-states mass, with all bands and valleys, is 6.75 mₑ. At the edge's own wavevector, the next band lies 0.22 eV higher. Among the states within 0.1 eV of the edge, that vertical distance falls to about 0.06 eV.", "Holes, whose edge lies at a point near k = (0.31, −0.11, 0.13): 7.28 mₑ at 7° from [11−1], 36.6 at 13° from a and 140 at 15° from [111], with a harmonic mean of 17.5. Their density-of-states mass, with all bands and valleys, is 13.6 mₑ. At the edge's own wavevector, the next band lies 0.11 eV lower. Among the states within 0.1 eV of the edge, that vertical distance falls to zero.", "The remaining notes are on the crystal's structure and ground state.", "Its volume ends 6% smaller than in the measured structure from which it began. The calculation leaves out thermal and zero-point expansion."], "on_the_method": {"known_error": "We have no test on crystals of molecules or on bands as narrow as its electrons' and holes', whose masses depend strongly on the functional, and whose real carriers often hop as small polarons."}}, "run_times": {"this_property": ["r²SCAN+rVV10 single point with band energies, 6 runs (66 atoms, 18 k-points): from 9 s (bands at 27 k-points) to 1.8 min (bands at 320 k-points) on 16 vCPUs, summing to 3.9 min.", "BoltzTraP2, band interpolation and Boltzmann transport (66 atoms, 4 bands, 340 irreducible k-points): 5 s on 4 vCPUs (AMD EPYC).", "Together these used 62 vCPU-minutes."]}}